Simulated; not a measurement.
{"formula": "GdAl3(BO3)4", "space_group": "R32", "property": "Mössbauer parameters", "of": {"nucleus": "155Gd"}, "method": {"name": "r²SCAN", "program": "dft", "known_error": "In our tests its isomer shifts missed 17 measured ones by 0.02 mm/s on average, of a range of 0.7."}, "notes": ["The parameters are for atoms at rest. Velocities are for the γ ray of 86.5 keV. The coupling is eQVzz, for the ground level's tabulated quadrupole moment Q of +1270 mb (Stone, IAEA, INDC(NDS)-0833, 2021).", "The isomer shift is against a source in SmPd₃, from the density at the nucleus by a straight line that is fitted to the measured shifts of 17 sites. Thirteen of those sites are in closely related silicides, and none is in an oxide. In our tests on three metals, Vzz was 0.4 to 1.6 times the measured one.", "Spin–orbit coupling is left out, which can move the gradients at and beside Gd. In our tests it moved some heavy elements' by next to nothing, and Bi's in Bi₂Se₃ by over half.", "The gradients are those of the magnetic state, whose order, uneven filling of the orbitals or slight distortion can give a site a gradient or an asymmetry that the structure's symmetry forbids.", "The remaining notes are on the crystal's structure and ground state.", "The gap in r²SCAN is typically 20 to 30% too narrow, by our tests.", "r²SCAN can choose the wrong magnetic order, or give one to a crystal that really has none."], "caution": "The crystal's structure or ground state is in some doubt; see the notes after the results.", "structure": {"cell": {"a": 9.307, "c": 7.253}, "sites": [["Gd", "3a", 0, 0, 0], ["Al", "9d", 0.556, 0, 0], ["B", "3b", 0, 0, 0.5], ["B", "9e", 0.4424, 0, 0.5], ["O", "9e", 0.5908, 0, 0.5], ["O", "9e", 0.8513, 0, 0.5], ["O", "18f", 0.0335, 0.2185, 0.1898]], "relaxed_in": "r²SCAN", "starting_structure": "a measured one from the Crystallography Open Database"}, "values": {"sites": {"Gd": {"isomer_shift_mm_per_s": 0.54, "quadrupole_coupling_mm_per_s": -4.3, "Vzz_1e21_V_per_m2": -9.78, "asymmetry": 0, "Vzz_axis": "along c"}}}, "ground_state": {"method": "r²SCAN", "program": "dft", "energy_above_hull_meV_per_atom": 0, "magnetic_order": "ferromagnetic", "kind_of_order_is_decided_in_this_method": false}, "notes_on_the_results": {"notes": ["No hyperfine field is given, since in our tests at Eu and Gd its contact part was 3 to 8 times the whole measured field.", "The remaining notes are on the crystal's structure and ground state.", "The magnetic order is undecided, since the lowest states are too close to rank with confidence."]}, "run_times": {"this_property": ["r²SCAN single point with electric field gradients (20 atoms, 256 k-points, spin-polarised): 37 s on 16 vCPUs (AMD EPYC)."]}}